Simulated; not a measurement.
{"formula": "CaZnBr4", "space_group": "Cmcm", "property": "Bader charges", "method": {"name": "r²SCAN+rVV10, with Bader's analysis of the density", "program": "our DFT code", "known_error": "In our tests on over 100 crystals, our DFT code's and VASP's mean charges of an element differed by 0.01 e in the median, and by about 0.3 e at most, in perchlorates, where our DFT code's match a calculation with all the electrons."}, "notes": ["Sites are numbered by element in the order of the structure's list, and are given only where an element's atoms differ by 0.05 e or more.", "A Bader charge is not an oxidation state: in a salt it's usually smaller, and in an alloy it also counts how the atoms share the space.", "Our own script averages the atoms' charges, and gives any maximum of the density on a bond between two like atoms of a non-metal or metalloid to those atoms.", "The remaining notes are on the crystal's structure and ground state.", "The gap of a halide in r²SCAN+rVV10 is typically 25 to 35% too narrow, by our tests."], "values": {"mean_charges_e": {"Ca": 1.57, "Zn": 1.05, "Br": -0.65}, "charges_of_unlike_sites_e": {"Br1": -0.62, "Br2": -0.69}, "mean_basin_volumes_Å3": {"Ca": 13.8, "Zn": 14.1, "Br": 38.6}}, "structure": {"cell": {"a": 7.749, "b": 10.936, "c": 8.608}, "sites": [["Ca", "4a", 0, 0, 0], ["Zn", "4c", 0, 0.3543, 0.25], ["Br", "8f", 0, 0.2607, 0.0036], ["Br", "8g", 0.2473, 0.5007, 0.25]], "relaxed_in": "r²SCAN+rVV10", "starting_structure": "a calculated one from the Alexandria database"}, "ground_state": {"method": "r²SCAN+rVV10", "program": "our DFT code", "energy_above_hull_meV_per_atom": 33, "magnetic_order": "none"}, "run_times": {"this_property": ["Our DFT code, r²SCAN+rVV10 single point with Bader charges (12 atoms, 128 k-points): 55 s on 4 vCPUs (Intel Xeon)."]}}